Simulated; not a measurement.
{"step": "RhF* → Rh* + F*", "covered_by": "B*, 24 in the cell, or 23.8 a nm²", "face": "Rh(111)", "about": "Part of a network of reactions for the thermal atomic layer deposition of Rh on itself. The slab was cut from the crystal at rev-vdW-DF2's lattice (a = 3.811 Å), and is 6.6 Å thick, with its lowest 50% of atoms held. In rev-vdW-DF2's tests of this slab with Cl, CO and an adatom, a finer k-mesh than the energies' moved an energy of adsorption by up to 0.01 eV (0.6%), a wider cell (where the site was the same) by 0.04 eV (2.1%), and more held layers by 0.06 eV (3.0%), where the percentages are of those energies' mean size. The clean slab has no moment in rev-vdW-DF2, but r²SCAN+rVV10 has a magnetic state that is 3 meV an atom lower, which isn't used.", "method": "Plane-wave PAW DFT in our DFT code. rev-vdW-DF2 made the structures and vibrations, from starts that learned potentials proposed, and r²SCAN+rVV10, optB88-vdW and RPBE are single points on those structures. optB88-vdW is close kin to rev-vdW-DF2, so their agreement shows little. RPBE has no dispersion, so it binds large fragments too weakly, to the slab and to each other. A star marks what is adsorbed. Energies are electronic, with no zero-point energy unless they say so. PET-MAD ran with D3 dispersion. The slab is Rh64, with its lowest 32 atoms held, in a cell of 1.01 nm² by 25 Å, with a dipole correction. Its k-mesh is 2×2 shifted for structures and 3×3 shifted for energies, which are extrapolated from a Gaussian smearing of 0.2 eV. Each energy had a search for lower electronic states. rev-vdW-DF2's also tested for a magnet, and the other methods have spin only where it found one. In a bond or a structure the slab's atoms are marked (s) and the layer's (l), and z is from the slab's highest atom under the layer alone. Atoms count as bonded within 1.22 times the sum of their covalent radii plus 0.1 Å, and hollows of different stacking aren't told apart. Wavenumbers are with the slab held still, so by the reduced mass the stretch of a bond to one of its atoms is too low, by up to about half where that atom is much the lighter. The layer is held still too, so the stretch of a heavy atom's bond to one of its light atoms can be several times too low. The layer serves as the surface. Its atoms stay near their places in the lowest arrangement found in which all touch the slab, and none of the slab's moves by over about 1.8 Å. Each energy is taken against that layer alone. Whatever the equation names is added to the whole layer. Whether such a layer would form, or last at a process's temperature, isn't tested here. Each reactant and product is at its lowest found, in a cell of its own with the whole layer.", "the_layer_alone_in_rev-vdW-DF2": {"copies_by_their_bonds": {"B to 3 Rh": 8, "B to 6 Rh": 6, "B to 4 Rh": 4, "B to 2 Rh": 3, "B to 5 Rh": 2, "B to 1 Rh": 1}, "contacts_of_bonding_length_between_copies": {"B–B": 23}, "copies_under_a_slab_atom": 8, "it_rebuilds_the_face": "It moves atoms of the slab by up to about 1.7 Å."}, "search": "The learned potential PET-MAD began 18 scans and 40 guesses with the bonds half made, and refined the lowest. DFT tried 1 of its lowest paths, and a lower one may exist. Moves between sites are taken to be faster than the step.", "known_errors": ["Against 15 barriers of small molecules on Ru, Rh, Ir and NiAl, derived from measurements (three are those of functionals that match molecular beams, one of them RPBE), the mean absolute error was 0.41 eV (46% of the mean size) in rev-vdW-DF2, 0.50 (55%) in r²SCAN+rVV10, 0.35 (39%) in optB88-vdW and 0.16 (18%) in RPBE. On average rev-vdW-DF2 put the 7 from the gas 0.56 eV (77%) too low, the 5 splittings on the surface 0.29 eV (31%) too low and the 3 recombinations 0.28 eV (22%) too high. In rev-vdW-DF2, 29 differences between them of over 0.2 eV (0.87 on average) were 58% off, and 86% had the right sign. So rev-vdW-DF2 missed our pass mark (0.2 eV and 25%, with differences under 50% off and 85% right in sign). RPBE met it. Trends between faces are barely tested. No measured case had a halogen, a precursor or a large ligand, or was on Mo or a silicide.", "In all 26 whole reactions that were checked against tabulated enthalpies (of metal halides, carbonyls and RuO₄), all four methods put the way from the gaseous precursor to the film too far uphill, by a mean 1.6 to 1.9 eV a molecule (47% to 57% of the mean size). Their spread doesn't show this error, and how it's shared among the steps is unknown.", "That check is of clean faces. Among spectators only two values were checked, water's binding among O on Ru and CO's barrier to burning among O on Rh (with 0.44 of a layer, against the measured 0.5), and the mean absolute error was 0.18 eV (20% of the mean size) in rev-vdW-DF2, 0.33 (37%) in r²SCAN+rVV10, 0.18 (21%) in optB88-vdW and 0.27 (30%) in RPBE. These are too few for a pass.", "A lower arrangement may exist. A fragment that is no step's reactant has seldom had such a start.", "Of 161 random states and tops on covered faces, a search twice as long from another seed found one lower by over 0.1 eV for 29 (18%), by 1.12 eV at most, and only a higher one for 25. It found one for 1 of the 2 that had none.", "In 14 random cases with no spin in the narrower cells, VASP's r²SCAN+rVV10 gave the saddles' heights over their two ends within 0.008 eV of this program's on average (1.0% of their mean size), and 0.04 eV at worst."], "outcome": "The top is a saddle that was converged on DFT's forces, with a negative curvature along its mode. DFT relaxations from its two sides gave the structures before and after it. Those could stop at 0.05 eV/Å, so either may be a shelf and no true minimum. The Rh–F distance is already 2.41 Å in the minimum before this saddle, as such a bond is stretched in the reactant too.", "top_above_the_reactants_eV": {"covered": {"rev-vdW-DF2": 0.18, "r²SCAN+rVV10": 0.19, "optB88-vdW": 0.18, "RPBE": 0.08, "range": "0.11 eV, 70% of their mean size (0.01 eV without RPBE)"}, "clean": {"rev-vdW-DF2": 0.75, "r²SCAN+rVV10": 0.7, "optB88-vdW": 0.69, "RPBE": 0.83}}, "top_above_the_products_eV": {"covered": {"r²SCAN+rVV10": 1.8, "optB88-vdW": 1.63, "RPBE": 1.74}, "clean": {"rev-vdW-DF2": 0.11, "r²SCAN+rVV10": 0.17, "optB88-vdW": 0.09, "RPBE": 0.02}}, "reaction_energy_eV": {"covered": {"optB88-vdW": -1.45, "RPBE": -1.66, "signs": "agree"}, "clean": {"rev-vdW-DF2": 0.64, "r²SCAN+rVV10": 0.53, "optB88-vdW": 0.6, "RPBE": 0.81}}, "rise_of_the_top_from_the_clean_face_eV": {"r²SCAN+rVV10": -2.48, "optB88-vdW": -2.43, "signs": "agree"}, "rates": {"about": "By transition-state theory, at kT/h over the highest in free energy of the top and the two sides, with no tunnelling, diffusion or count of equivalent paths. Where two fragments meet, a constant is per site, and is to be multiplied by both coverages. The adsorbate's atoms vibrate harmonically on a rigid slab, with imaginary modes and those under 50 cm⁻¹ raised to that, which understates the entropy of what is loosely bound. They leave out the layer's own vibrations and the entropy of its arrangements.", "°C": [200, 300, 400], "forward": {"rev-vdW-DF2_zero_point_change_to_the_top_eV": -0.01, "rev-vdW-DF2_prefactor_over_the_top_at_300_°C_per_s": "3.6e+12", "log10_rate_constant_per_s": {"rev-vdW-DF2": [10.7, 11.0, 11.3], "r²SCAN+rVV10": [10.6, 10.9, 11.2], "optB88-vdW": [10.7, 11.0, 11.3], "RPBE": [11.8, 11.9, 12.0], "range": [1.2, 1.0, 0.8], "range_without_RPBE": [0.1, 0.1, 0.1]}}, "backward": {"rev-vdW-DF2_zero_point_change_to_the_top_eV": -0.02, "rev-vdW-DF2_prefactor_over_the_top_at_300_°C_per_s": "3.7e+12", "log10_rate_constant_per_s": {"rev-vdW-DF2": [-4.4, -1.4, 0.7], "r²SCAN+rVV10": [-6.5, -3.1, -0.8], "optB88-vdW": [-4.6, -1.6, 0.5], "RPBE": [-5.8, -2.6, -0.3], "range": [2.1, 1.7, 1.5], "range_without_RPBE": [2.1, 1.7, 1.5]}}}, "in_rev-vdW-DF2": {"apart": {"RhF*": "Rh to 2 B and 4 Rh; F to 1 B", "Rh*": "Rh to 4 B and 1 Rh", "F*": "F to 1 B"}, "along_the_path": {"before": {"eV_against_the_top_on_the_structures_mesh": -0.18, "parting_Rh1–F2_Å": 2.41, "bonded": "Rh to 2 B and 4 Rh; F to 1 B"}, "top": {"eV_against_the_top_on_the_structures_mesh": 0.0, "parting_Rh1–F2_Å": 2.67, "bonded": "Rh to 3 B and 3 Rh; F to 1 B"}, "after": {"eV_against_the_top_on_the_structures_mesh": -0.4, "parting_Rh1–F2_Å": 3.4, "bonded": "Rh to 4 B and 1 Rh; F to 1 B"}}, "at_the_top": {"bonds_to_the_slab_Å": {"Rh1–B(l)": [1.9, 2.02, 2.55], "Rh1–Rh(s)": [2.78, 2.86, 3.01], "F2–B(l)": [1.39]}, "bader_charge_e": -1.0, "bader_charges_e": {"Rh1": -0.15, "F2": -0.84}, "work_function_eV": {"the_layer_alone": 5.34, "with_it": 5.21}, "wavenumbers_cm-1": "45 168 177 197 219 619", "structure_Å": "Rh1 0.00 0.00 1.23; F2 1.91 -1.66 2.07; Rh(s) 0.93 -1.84 -0.96; Rh(s) -0.16 0.70 -1.46; Rh(s) 2.44 0.36 -0.22; B(l) -1.76 1.76 0.69; B(l) -1.56 0.00 0.15; B(l) 0.73 1.71 0.44; B(l) 2.54 -1.69 0.84"}}, "doubts": ["Some of these results are doubtful; see the notes after them."], "notes_on_the_results": {"doubts": ["RhF* moves distant atoms of the slab or the layer by up to 1.25 Å, so its energy may include a change of the face itself.", "RhF* is 0.57 eV higher in rev-vdW-DF2 in the lowest pose found with no bond past the usual limit.", "Rh* moves distant atoms of the slab or the layer by up to 1.26 Å, so its energy may include a change of the face itself.", "In rev-vdW-DF2 3 of 5 starts of Rh* didn't stay as they were. The lowest of those moved an atom of the surface by 1.6 Å, 0.38 eV below the given state, which may be short-lived.", "F* moves distant atoms of the slab or the layer by up to 1.35 Å, so its energy may include a change of the face itself.", "On a rigid slab the saddle has no imaginary mode, so its lowest one is left out of the rates.", "The top moves distant atoms of the slab or the layer by up to 1.3 Å, so its energy may include a change of the face itself.", "The top is taken against the reactant's rearranged layer too."]}, "run_times": ["a search for a fragment's layers with the learned potential PET-MAD (88 atoms): 3,239 s on 16 vCPUs (AMD EPYC).", "anneals by molecular dynamics, and relaxations with a learned potential, and not DFT (88 atoms): 125 s on one shared H100.", "relaxations with a learned potential, and not DFT (88 atoms): 2 s on one shared H100.", "rev-vdW-DF2 relaxation of a slab in our DFT code, 5 runs (88 atoms): 79 to 337 s each on 16 vCPUs (AMD EPYC, Intel Xeon).", "rev-vdW-DF2 single point on a slab in our DFT code, with a search for lower electronic states, 6 runs (88 to 90 atoms): 44 to 616 s each on 16 vCPUs (AMD EPYC, Intel Xeon).", "a search for a fragment's poses with the learned potential PET-MAD (90 atoms): 244 s on 16 vCPUs (AMD EPYC).", "a search for a step's saddles with the learned potential PET-MAD (90 atoms): 1,192 s on 16 vCPUs (AMD EPYC).", "rev-vdW-DF2 search for a saddle and its ends in our DFT code, with the learned potential PET-MAD choosing the steps, 3 runs (90 atoms): 243 to 671 s each on 16 vCPUs (AMD EPYC).", "r²SCAN+rVV10 single point on a slab in our DFT code, with a search for lower electronic states, 3 runs (88 to 90 atoms): 211 to 623 s each on 16 vCPUs (AMD EPYC, Intel Xeon).", "optB88-vdW single point on a slab in our DFT code, with a search for lower electronic states, 3 runs (88 to 90 atoms): 68 to 154 s each on 16 vCPUs (AMD EPYC, Intel Xeon).", "RPBE single point on a slab in our DFT code, with a search for lower electronic states, 3 runs (88 to 90 atoms): 62 to 154 s each on 16 vCPUs (AMD EPYC, Intel Xeon).", "rev-vdW-DF2 force constants of an adsorbate by finite differences in our DFT code (90 atoms): 170 s on 16 vCPUs (AMD EPYC)."]}